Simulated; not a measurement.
{"property": "formation energy and charge levels of a defect in a 2D semiconductor or insulator", "host": "monolayer PtSe₂ (1T)", "formula": "PtSe2", "defect": "N on a site of Se beside a vacancy on a site of Se across the layer", "symbol": "N_Se–v_Se(across)", "series": ["Atoms on a site of Se, beside a vacancy on a site of Se across the layer, in monolayer PtSe₂, with what is put in changing", "Monolayers with N on the site of an anion beside a vacancy on the site of an anion across the layer, with the host changing"], "method": "Plane-wave PAW DFT in our DFT code, on a free-standing monolayer that repeats only in its plane, with no symmetry and no vibrations. r²SCAN+rVV10 made 81 rough relaxations in a cell of 36 sites at one k-point, from different sites, remade bonds, random moves and net spins, and from the lowest neutral shapes among 120 relaxations in a learned potential. The search had no starts from the learned potential PET-MAD. In 3,051 other cases its starts gave a neutral form over 0.1 eV (4% of a typical gap) below the other first starts' in 1.0%, and such a form of another defect in 2.4%. That test covered only neutral states. r²SCAN+rVV10 relaxed the lowest few at each charge in the main cell of 75 sites at Γ, and HSE06, which has no dispersion here, relaxed the lowest few of those, and each charge's shape at the next. r²SCAN+rVV10 also tried HSE06's lowest. rev-vdW-DF2 relaxed only r²SCAN+rVV10's lowest, or failing that HSE06's. Each of these three functionals has its own lattice, which is held. Forces were brought under 0.025 eV/Å. The charges from −2 to +2 were tried. The screened hybrid is a single point on HSE06's structure. It is r²SCAN with a share of exact exchange that follows the sheet's calculated screening, from 6% at short range to 100% at long range. Spin–orbit coupling is only in the values that name it, which are single points with any moment along the normal. Each listed charge's lowest state in the main cell was tested by our DFT code's search for lower electronic states. A charged cell is corrected to a lone defect by our own form of the dielectric-slab correction (after Komsa and others, Phys. Rev. X 4, 031044), with r²SCAN+rVV10's static polarisabilities and the far atoms' potentials.", "lab_check_and_known_error": "This kind missed its lab check for levels, sites and ionisation energies, and passed it for the type of doping. The levels were measured by tunnelling in Mo and W dichalcogenides on substrates, while these sheets are free, and are themselves uncertain by 0.1 to 0.35 eV. With spin–orbit shifts added, HSE06's one-electron levels missed 21 measured depths by 0.30 eV on average (14% of the gap, against a mark of 10%), mostly by being shallower, and ordered 87% of clearly different pairs rightly. Its charge transition levels missed 12 by 0.29 eV (15%), the screened hybrid's by 0.27 (14%), and both ordered only 55% rightly. HSE06 had the measured type of doping in 24 of 26 cases, and the site, shape or spin in 10 of 14, some of them measured on thicker crystals, and two hosts' ionisation energies missed by 3% on average. Before doubtful measurements were set aside those were 25 of 29, 10 of 15 and, for three hosts, 6%. No formation energy was checked against a measurement. In r²SCAN+rVV10, and mostly in Mo and W dichalcogenides, a cell about twice as large moved formation energies and levels by 0.02 eV on average (under 1% of the mean energy or gap), though a shallow carrier's can move by 0.2. In that functional VASP repeated 49 formation energies to 0.02 eV on average (0.7% of their mean size), and 99 levels to under 0.01 eV (0.3% of the gap). In 59 cases from across this kind, a search with three times the starts found an HSE06 state that was over 0.1 eV lower (4% of a typical gap) at 10 of 195 charges, by up to 0.85 eV, though at none in a Mo or W dichalcogenide.", "definitions": "A defect counts as named while its guests stay near their sites and no other atom leaves its own by most of a bond. Other defects of the same atoms, such as swaps, weren't searched in full. Charge transition levels are thermodynamic, between the lowest shapes and spins found at each charge, and include the weakly screened energy of charging a sheet in vacuum. Of the band gaps, only the screened hybrid's and G₀W₀'s have that energy too, so a level just beyond another method's edge (a negative depth) can be inside a free sheet's gap. The screened hybrid's depths can be a few tenths of an eV too large, as its gap is mostly wider than G₀W₀'s and lacks spin–orbit coupling. A substrate or a dielectric would narrow the gap, and make donors and acceptors shallower. A carrier spreads over the cell if its mean weight on the outer half of the atoms is over 60% of that on all. A charge that is only such a carrier isn't counted, and a method that doesn't hold a charge has no value for its levels. A defect that is positive at mid-gap acts as a donor, and one that is negative as an acceptor, while a neutral one may still be a deep trap. There two charges are given where a level lies within 0.1 eV, and a neutral defect's spread carrier counts as given up. The screening length is 2π times the in-plane polarisability. One-electron levels are Kohn–Sham eigenvalues above that method's valence band, aligned by the far atoms with no charge correction. They're among the ten bands on either side of the last filled one, less those that spread over the cell. Without spin or spin–orbit coupling each holds two electrons. HSE06's solid reservoirs have r²SCAN+rVV10's cells, which are scaled to its own minimum unless they hold layers, chains or molecules. In a limit that is rich in one of the host's elements, the monolayer sets the other's, and no further compound is considered. A method in which the monolayer is unstable against its elements has no such limits. Heights count from the bent sheet, and nearest atoms are in Å from the defect's middle, with z along the normal. Moments are Hirshfeld's. A small v is a vacancy.", "notes": ["HSE06 suits metals poorly, so its formation energies that rest on metallic Pt are less sure, though the levels don't rest on that. In HSE06, r²SCAN+rVV10 and rev-vdW-DF2 that metal has a cohesion of about 4.9, 6.1 and 5.9 eV an atom.", "N_Se–v_Se(across)(+1) has opposed moments in HSE06, which favours them, so it may be a broken-symmetry stand-in for the true spin state. Its largest moment is 0.5 μB there, and 0.0 in r²SCAN+rVV10.", "N_Se–v_Se(across)(-1) has another spin within 0.05 eV in HSE06, so its spin is undecided.", "In HSE06 the level to the charge +2 lies well inside the valence band, and isn't listed.", "In HSE06 the level to the charge -2 lies well inside the conduction band, and isn't listed."], "host_values": {"lattice_constants_Å": {"HSE06": [3.692], "r²SCAN+rVV10": [3.684], "rev-vdW-DF2": [3.719]}, "bonds_in_HSE06_Å": {"Pt–Se": [2.5]}, "band_gap_eV": {"HSE06": 1.98, "screened hybrid": 2.47, "r²SCAN+rVV10": 1.57, "rev-vdW-DF2": 1.3, "r²SCAN+rVV10 with spin–orbit coupling": 1.4, "G₀W₀ from r²SCAN, on HSE06's structure": 2.35}, "valence_band_from_the_vacuum_eV": {"HSE06": -6.13, "screened hybrid": -6.44, "r²SCAN+rVV10": -5.95, "rev-vdW-DF2": -5.86, "r²SCAN+rVV10 with spin–orbit coupling": -5.75}, "static_screening_length_in_r²SCAN+rVV10_Å": 45.9, "formation_energy_eV_per_formula_unit": {"HSE06": -1.55, "r²SCAN+rVV10": -1.06, "rev-vdW-DF2": -0.88}}, "formation_energy_when_neutral_eV": {"caution": "Some of these results are doubtful; see the notes after them.", "from N₂ gas and solid Se (P3_121)": {"HSE06": 5.53, "r²SCAN+rVV10": 5.04, "rev-vdW-DF2": 4.67}, "on the two limits": "They are lower bounds, since a guest's own compounds with the host's elements may form first, which can raise them by several eV.", "Pt-rich, with N from N₂ gas": {"HSE06": 3.98, "r²SCAN+rVV10": 3.98, "rev-vdW-DF2": 3.79}, "Se-rich, with N from N₂ gas": {"HSE06": 5.53, "r²SCAN+rVV10": 5.04, "rev-vdW-DF2": 4.67}, "notes_on_the_results": {"caution": ["The defect overlaps its images, so this value depends on the cell's size. In r²SCAN+rVV10 it moves by +0.21 eV from Γ to the zone's boundary."]}}, "energy_to_part_it_into_its_two_neutral_defects_eV": {"HSE06": 0.2, "r²SCAN+rVV10": 0.21, "rev-vdW-DF2": 0.26}, "charge_with_the_Fermi_level_at_mid_gap": {"HSE06": "0", "screened hybrid": "0", "r²SCAN+rVV10": "0", "rev-vdW-DF2": "0"}, "charges_stable_within_the_gap": {"HSE06": [1, 0, -1], "screened hybrid": [1, 0, -1]}, "charge_transition_levels": [{"transition": "(+1/0)", "from_the_vacuum_eV": {"HSE06": -5.66, "screened hybrid": -5.69, "r²SCAN+rVV10": -5.64, "rev-vdW-DF2": -5.49, "r²SCAN+rVV10 with spin–orbit coupling": -5.62}, "above_the_valence_band_eV": {"HSE06": 0.47, "screened hybrid": 0.75, "r²SCAN+rVV10": 0.31, "rev-vdW-DF2": 0.37, "r²SCAN+rVV10 with spin–orbit coupling": 0.13}, "below_the_conduction_band_eV": {"HSE06": 1.5, "screened hybrid": 1.72, "r²SCAN+rVV10": 1.26, "rev-vdW-DF2": 0.94, "r²SCAN+rVV10 with spin–orbit coupling": 1.27}}, {"transition": "(0/-1)", "from_the_vacuum_eV": {"HSE06": -4.62, "screened hybrid": -4.62, "r²SCAN+rVV10": -4.53, "rev-vdW-DF2": -4.54, "r²SCAN+rVV10 with spin–orbit coupling": -4.52}, "above_the_valence_band_eV": {"HSE06": 1.51, "screened hybrid": 1.83, "r²SCAN+rVV10": 1.42, "rev-vdW-DF2": 1.32, "r²SCAN+rVV10 with spin–orbit coupling": 1.23}, "below_the_conduction_band_eV": {"HSE06": 0.47, "screened hybrid": 0.65, "r²SCAN+rVV10": 0.15, "rev-vdW-DF2": -0.02, "r²SCAN+rVV10 with spin–orbit coupling": 0.17}}], "agreement_of_the_methods": "HSE06, r²SCAN+rVV10 and rev-vdW-DF2 agree on the sign of the formation energy from the elements, and span 0.86 eV, or 16% of the largest. HSE06, screened hybrid, r²SCAN+rVV10 and rev-vdW-DF2 agree on its charge at mid-gap. From the vacuum, the 4 functionals' (+1/0) levels span 0.20 eV, or 10% of HSE06's gap. From the vacuum, the 4 functionals' (0/-1) levels span 0.09 eV, or 5% of HSE06's gap.", "states": [{"charge": 1, "method": "HSE06", "net_spin_μB": 0, "structure": "One N lies 0.84 Å inwards from a site of Se, with 3 Pt at 1.99 (×2) and 2.12 Å. A site of Se is empty, and around it Pt–Pt is 3.38 and 3.66 (×2) Å, against 3.69 Å in the perfect sheet. The two sites are 3.36 Å apart.", "largest_moments_μB": ["N 0.45", "Se -0.10", "Se -0.10", "Se -0.06"], "Bader_charges_e": ["N -0.75"], "one_electron_levels_in_the_gap_eV": {"HSE06": ["1.08: up, empty, 52% on Se, 35% on Pt, 13% on N", "1.59: up, empty, 57% on Se, 41% on Pt", "1.66: up, empty, 55% on Se, 43% on Pt", "0.17: down, filled, 66% on Se, 28% on Pt, 6% on N", "1.39: down, empty, 56% on Se, 43% on Pt", "1.44: down, empty, 54% on Se, 44% on Pt", "1.93: down, empty, 39% on Se, 34% on Pt, 27% on N"], "r²SCAN+rVV10 with spin–orbit coupling": ["0.72 (×2): empty", "0.86 (×2): empty", "0.99 (×2): empty"]}, "charge_correction_eV": 0.71, "nearest_atoms": ["N -0.91 0.53 0.37", "Pt -0.94 -1.41 -0.09", "Pt 0.76 1.52 -0.09", "Pt -2.68 1.54 -0.21", "Pt 2.72 -1.57 0.06", "Se -0.89 2.69 -1.51", "Se -2.78 -0.58 -1.51", "Se 0.84 -2.54 1.29", "Se 2.62 0.54 1.29", "Se -2.70 3.63 1.19", "Se -4.49 0.53 1.19", "Se 2.69 2.60 -1.28", "Se -0.91 -3.63 -1.28", "Se 0.89 3.64 1.19", "Se -2.71 -2.59 1.19", "Se 2.72 -3.67 -1.28", "Se 4.54 -0.52 -1.28"], "next_states_found": [{"higher_by_eV": {"HSE06": 0.28}, "net_spin_μB": 2, "structure": "One N lies 0.74 Å inwards from a site of Se, with 3 Pt at 2.05 (×2) and 2.12 Å. A site of Se is empty, and around it Pt–Pt is 3.36 and 3.64 (×2) Å, against 3.69 Å in the perfect sheet. The two sites are 3.36 Å apart."}]}, {"charge": 0, "method": "HSE06", "net_spin_μB": 1, "structure": "One N lies 0.71 Å inwards from a site of Se, with 3 Pt at 2.02 (×2) and 2.12 Å. A site of Se is empty, and around it Pt–Pt is 3.29 and 3.59 (×2) Å, against 3.69 Å in the perfect sheet. The two sites are 3.36 Å apart.", "largest_moments_μB": ["N 0.66", "Pt 0.10", "Pt 0.10"], "Bader_charges_e": ["N -0.72"], "one_electron_levels_in_the_gap_eV": {"HSE06": ["0.59: up, filled, 61% on Se, 32% on Pt, 6% on N", "1.60: up, empty, 56% on Se, 43% on Pt", "1.69: up, empty, 53% on Se, 44% on Pt", "0.39: down, filled, 62% on Se, 35% on Pt", "1.60: down, empty, 57% on Se, 43% on Pt", "1.80: down, empty, 53% on Se, 44% on Pt"], "r²SCAN+rVV10 with spin–orbit coupling": ["0.14: filled", "0.36: filled", "1.00 (×2): empty", "1.18: empty", "1.22: empty"]}, "nearest_atoms": ["N -0.92 0.53 0.52", "Pt -0.87 -1.40 -0.08", "Pt 0.78 1.45 -0.08", "Pt -2.67 1.54 -0.13", "Pt 2.71 -1.57 0.04", "Se -0.90 2.65 -1.48", "Se -2.74 -0.54 -1.48", "Se 2.63 0.53 1.30", "Se 0.86 -2.54 1.30", "Se 2.71 2.57 -1.28", "Se -0.87 -3.63 -1.28", "Se -2.70 3.65 1.23", "Se -4.51 0.51 1.23", "Se 0.87 3.63 1.21", "Se -2.71 -2.57 1.21", "Se 2.72 -3.67 -1.29", "Se 4.54 -0.52 -1.29"]}, {"charge": -1, "method": "HSE06", "net_spin_μB": 2, "structure": "One N lies 0.78 Å inwards from a site of Se, with 3 Pt at 2.01 (×2) and 2.11 Å. A site of Se is empty, and around it Pt–Pt is 3.35, 3.65 and 3.67 Å, against 3.69 Å in the perfect sheet. The two sites are 3.37 Å apart.", "largest_moments_μB": ["N 0.65", "Pt 0.40", "Se 0.36", "Pt 0.35", "Se 0.34", "Se -0.22", "Pt -0.13"], "Bader_charges_e": ["N -0.73"], "one_electron_levels_in_the_gap_eV": {"HSE06": ["0.43: up, filled, 59% on Se, 30% on Pt, 10% on N", "0.76: up, filled, 61% on Se, 38% on Pt", "1.84: up, empty, 54% on Se, 44% on Pt", "0.53: down, filled, 60% on Se, 35% on Pt", "1.74: down, empty, 52% on Se, 44% on Pt"], "r²SCAN+rVV10 with spin–orbit coupling": ["0.04: filled", "0.32: filled", "0.45: filled", "0.78: filled", "1.19: empty", "1.23: empty", "1.34: empty"]}, "charge_correction_eV": 0.74, "nearest_atoms": ["N -0.93 0.53 0.44", "Pt -0.93 -1.41 -0.12", "Pt 0.76 1.48 -0.12", "Pt -2.67 1.55 -0.17", "Pt 2.73 -1.58 0.02", "Se -0.91 2.70 -1.48", "Se -2.78 -0.53 -1.52", "Se 0.85 -2.51 1.24", "Se 2.60 0.52 1.24", "Se -2.69 3.65 1.21", "Se -4.50 0.51 1.20", "Se 2.70 2.60 -1.26", "Se -0.89 -3.64 -1.30", "Se -2.75 -2.60 1.20", "Se 4.58 -0.54 -1.26", "Se 2.76 -3.69 -1.27", "Se 0.87 3.79 1.29"], "next_states_found": [{"higher_by_eV": {"HSE06": 0.01}, "net_spin_μB": 0, "structure": "One N lies 0.79 Å inwards from a site of Se, with 3 Pt at 2.01 (×2) and 2.11 Å. A site of Se is empty, and around it Pt–Pt is 3.35, 3.64 and 3.70 Å, against 3.69 Å in the perfect sheet. The two sites are 3.37 Å apart. Its moments are opposed (a broken-symmetry state), so this isn't a true gap between multiplets."}, {"higher_by_eV": {"HSE06": 0.29}, "net_spin_μB": 4, "structure": "One N lies 0.83 Å inwards from a site of Se, with 3 Pt at 2.04 (×2) and 2.11 Å. A site of Se is empty, and around it Pt–Pt is 3.42 and 3.70 (×2) Å, against 3.69 Å in the perfect sheet. The two sites are 3.37 Å apart."}]}], "lowest_neutral_shapes_of_the_search": [{"method": "r²SCAN+rVV10, roughly, in the small cell", "above_the_lowest_eV": 0.0, "net_spin_μB": 1, "structure": "One N lies 0.69 Å inwards from a site of Se, with 3 Pt at 2.04 (×2) and 2.13 Å. A site of Se is empty, and around it Pt–Pt is 3.29 and 3.61 (×2) Å, against 3.68 Å in the perfect sheet. The two sites are 3.40 Å apart."}, {"method": "r²SCAN+rVV10, roughly, in the small cell", "above_the_lowest_eV": 1.79, "net_spin_μB": 1, "structure": "One Se lies 0.21 Å outwards and 1.14 Å sideways from a site of Se, with 1 N at 1.97 Å and 2 Pt at 2.44 and 2.46 Å. From it, that site's other neighbours are 1 Pt at 3.62 Å. One N lies 1.17 Å inwards and 0.07 Å sideways from a site of Se, with 1 Se at 1.97 Å and 3 Pt at 2.07, 2.12 and 2.20 Å. A site of Se is empty, and around it Pt–Pt is 3.38, 3.58 and 3.71 Å, against 3.68 Å in the perfect sheet."}, {"method": "r²SCAN+rVV10, roughly, in the small cell", "above_the_lowest_eV": 1.96, "net_spin_μB": 1, "structure": "One Se lies 0.25 Å outwards and 1.03 Å sideways from a site of Se, with 1 N at 1.93 Å and 2 Pt at 2.45 Å. From it, that site's other neighbours are 1 Pt at 3.54 Å. One N lies 0.50 Å inwards and 1.09 Å sideways from a site of Se, with 1 Se at 1.93 Å and 2 Pt at 1.98 Å. From it, that site's other neighbours are 1 Pt at 3.40 Å. A site of Se is empty, and around it Pt–Pt is 3.46, 3.64 and 3.83 Å, against 3.68 Å in the perfect sheet."}], "run_times": ["r²SCAN+rVV10 single point in our DFT code (36 atoms): 16 s on 4 vCPUs (AMD EPYC).", "r²SCAN+rVV10 rough relaxations of the search, up to eight in turn, in our DFT code, 19 runs (35 atoms): 45 to 1,394 s each on 4 vCPUs (AMD EPYC 9755).", "relaxations with a learned potential, and not DFT (35 atoms): 9 s on one shared H100.", "r²SCAN+rVV10 single point in our DFT code, 7 runs (74 to 75 atoms): 33 to 197 s each on 16 vCPUs (AMD EPYC, AMD EPYC 9755, Intel Xeon 6975P-C).", "r²SCAN+rVV10 relaxation in our DFT code, 10 runs (74 atoms): 100 to 347 s each on 16 vCPUs (AMD EPYC 9755, Intel Xeon 6975P-C, Intel Xeon Platinum 8488C).", "HSE06 single point in our DFT code (75 atoms): 195 s on 16 vCPUs (AMD EPYC).", "HSE06 relaxation in our DFT code, 16 runs (74 atoms): 13 to 39 s each on one H100.", "HSE06 search for a lower electronic state in our DFT code, 6 runs (74 atoms): 36 to 68 s each on one H100.", "r²SCAN+rVV10 search for a lower electronic state in our DFT code, 6 runs (74 atoms): 345 to 758 s each on 16 vCPUs (AMD EPYC 9755).", "screened hybrid single point in our DFT code (75 atoms): 23 s on one H200.", "screened hybrid single point with a search for a lower electronic state in our DFT code, 5 runs (74 atoms): 89 to 140 s each on one H100.", "rev-vdW-DF2 single point in our DFT code (75 atoms): 33 s on 16 vCPUs (AMD EPYC).", "rev-vdW-DF2 relaxation with a search for a lower electronic state in our DFT code, 5 runs (74 atoms): 89 to 337 s each on 16 vCPUs (AMD EPYC 9755, Intel Xeon 6975P-C).", "r²SCAN+rVV10 spin–orbit single point in our DFT code (75 atoms): 12 s on one H100.", "r²SCAN+rVV10 spin–orbit single point with a search for a lower electronic state in our DFT code, 5 runs (74 atoms): 20 to 51 s each on one H100."]}